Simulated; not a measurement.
{"formula": "La3Fe2Si4", "space_group": "C2/m", "property": "magnetic ordering temperature, exchange couplings and magnons", "method": {"name": "r²SCAN linear response, with a classical Monte Carlo", "program": "The DFT code and UppASD 6.0.2"}, "notes": ["The spins are turned slightly, with all the electrons free to relax, and the energy is mapped on E = −Σ J e·e over pairs of unit vectors, so a positive J favours parallel spins.", "The Curie–Weiss temperature is much rougher than an ordering temperature, and can have the wrong sign where couplings compete.", "A coupling's neighbours are the number of such pairs that an atom of its first site has, on average.", "An element's sites are numbered as they come in the structure.", "The remaining notes are on the crystal's structure and ground state.", "r²SCAN puts the magnetic metals Cr, Fe and Co too low in energy beside many of their compounds, so one that has been made can seem unstable, most of all where that element is among its competing phases.", "r²SCAN can give a metal moments that are too large, or that the real one lacks, and can choose the wrong order."], "caution": "Some of these results are doubtful; see the notes after them.", "values": {"neel_temperature_K": 271, "mean_field_temperature_K": 502, "curie_weiss_temperature_K": -623, "model_keeps_the_order": true, "magnon_bandwidth_meV": 113, "mean_spins_with_what_they_induce_μB": {"Fe": 2.27}, "chief_couplings": [{"pair": "Fe–Fe", "distance_Å": 3.12, "neighbours": 2, "spins": "opposed", "J_meV": -61.3}, {"pair": "Fe–Fe", "distance_Å": 4.12, "neighbours": 2, "spins": "parallel", "J_meV": -15.5}, {"pair": "Fe–Fe", "distance_Å": 6.04, "neighbours": 1, "spins": "parallel", "J_meV": 7.8}, {"pair": "Fe–Fe", "distance_Å": 6.21, "neighbours": 4, "spins": "opposed", "J_meV": -2.2}, {"pair": "Fe–Fe", "distance_Å": 6.69, "neighbours": 2, "spins": "opposed", "J_meV": -3.4}, {"pair": "Fe–Fe", "distance_Å": 7.31, "neighbours": 2, "spins": "parallel", "J_meV": -3.0}]}, "structure": {"cell": {"a": 11.708, "b": 4.122, "c": 8.369, "beta": 109.48}, "sites": [["La", "2a", 0, 0, 0], ["La", "4i", 0.3915, 0, 0.3173], ["Fe", "4i", 0.2971, 0, 0.6471], ["Si", "4i", 0.1224, 0, 0.399], ["Si", "4i", 0.2774, 0, 0.9288]], "relaxed_in": "r²SCAN", "starting_structure": "a guess, made by putting other elements into a structure that a learned potential had relaxed, and scaling its cell"}, "ground_state": {"method": "r²SCAN", "program": "dft", "energy_above_hull_meV_per_atom": 78, "magnetic_order": "antiferromagnetic"}, "notes_on_the_results": {"notes": ["In this calculation it is a metal. The moment on La1 (0.13 μB) counts as induced, and not as a spin. Induced moments are by Hirshfeld's partitioning.", "All of one atom's couplings add up to: Fe +130 meV. In such a sum each counts as positive where it favours this order. The model fades them out between 12 and 24 Å, and each sum is of the faded ones, though the chief couplings are given whole. In the model, parallel spins lie 145 meV per spin above this order, with the structure held.", "In the model this order is stable against every small turn, so no spiral, canting or other order lies lower.", "Couplings that oppose this order cancel 31% of those that favour it. The Monte Carlo's figure is sensitive to errors in that share.", "The magnons are from linear spin-wave theory without anisotropy, and long waves travel at 59 km/s in the fastest direction and 43 in the slowest. But the long waves depend too much on distant couplings for that to be given as a value. The higher magnons would be broadened by the electrons' spin flips.", "The response is on a k-mesh of 294 points, with a smearing of 0.1 eV.", "A metal's distant couplings converge slowly. In our test on 142 metals of up to 16 atoms, by the force theorem, a k-mesh 1.5 times as fine, with the couplings faded out by 36 Å, changed the mean-field temperature by a median 1%. It changed those stiffnesses and magnon speeds that we would give as values by a median 3%, and one in ten by over 14%, and it reversed the order's stability against small turns in 9 of the metals."]}, "run_times": {"this_property": ["r²SCAN single point (18 atoms, 48 k-points, spin-polarised, light settings): 13 s on 16 vCPUs (AMD EPYC).", "r²SCAN single point with exchange couplings (18 atoms, 294 k-points, spin-polarised): 16 min on 16 vCPUs (Intel Xeon).", "UppASD, classical Heisenberg Monte Carlo temperature scan with the model's ground state and spin waves (4 spins and 1,224 couplings per cell, supercells of some thousands of spins): 5.5 min on 2 vCPUs (AMD EPYC).", "Together these used 4.6 vCPU-hours."]}}